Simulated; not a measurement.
{"formula": "LiAsSe2", "space_group": "Cc", "property": "point defect", "of": {"defect": "Se vacancy", "site": ["Se", "4a", 0.0136, 0.2634, 0.5193]}, "method": {"name": "HSE06 supercell at one k-point, with the atoms held where r²SCAN left them after a search in PBEsol, and corrected for its size", "program": "VASP 6.6.1, with our DFT code for the band gap and the permittivities, and pydefect 0.10.1 for the correction", "known_error": "Seven anion vacancies' levels were 0.5 eV from measured ones on average."}, "notes": ["Only the nearest neighbours are listed, so longer bonds may be left out."], "caution": "Some of these results are doubtful; see the notes after them.", "structure": {"cell": {"a": 12.48, "b": 5.612, "c": 5.637, "beta": 112.72}, "sites": [["Li", "4a", 0, 0.2323, 0], ["As", "4a", 0.2155, 0.283, 0.6711], ["Se", "4a", 0.0136, 0.2634, 0.5193], ["Se", "4a", 0.2574, 0.2869, 0.2768]], "relaxed_in": "r²SCAN", "starting_structure": "a measured one from the Crystallography Open Database"}, "values": {"host_band_gap_eV": 1.28, "stable_charges": [2, 1, 0], "further_charges_may_be_stable": true, "transition_levels": [{"charges": "+2/+1", "above_valence_band_eV": 0.59, "below_conduction_band_eV": 0.69}, {"charges": "+1/0", "above_valence_band_eV": null, "below_conduction_band_eV": null}]}, "ground_state": {"method": "r²SCAN", "program": "our DFT code", "energy_above_hull_meV_per_atom": 0, "magnetic_order": "none"}, "notes_on_the_results": {"notes": ["Charges from +2 to 0 were calculated, in a supercell of 48 atoms whose images lie 10.7 Å apart. There, at one mean-value k-point, away from Γ, VASP relaxed ten defect structures with PBEsol, and then, with r²SCAN, the best at each charge that the defect held. A relaxation stops, often at its first step in the second functional, once it is predicted to gain under 4 meV more in the first or 8 meV in the second, and that gain is counted. One that runs out of steps may have up to 50 meV left. The size correction (after Kumagai and Oba) uses a static permittivity of 10.9 to 18.7 by axis. Of two sites it is on the one that is lowest at a charge of +2, by 0.40 eV in PBEsol. Its other charges were started only there, and on another site its levels may differ.", "VASP then ran HSE06 on three of the defect's structures and on the perfect cell, with the atoms held. Those are the states that were stable in r²SCAN or might become so, and the hybrid hasn't tested any other charge. The valence-band top is the perfect cell's highest level, moved by r²SCAN's step from its k-point to the true top, and the gap of 1.3 eV is HSE06's by our DFT code.", "A carrier that is widely spread in r²SCAN isn't shown to be localised in the hybrid. In so small a cell its exchange with itself and the size correction then make its level too deep, so that isn't settled.", "As the Fermi level rises through the gap, the defect's charge goes from +2 to +1, then 0. (+2/+1) lies 0.59 eV above the valence-band top and 0.69 eV below the conduction-band bottom. (+1/0) isn't settled, and came out 0.97 eV above the valence-band top and 0.31 eV below the conduction-band bottom. No negative state was found to be stable in the gap.", "Counting from the valence-band top, the study from r²SCAN's energies, in the same gap, has (+2/+1) at 0.50 eV; (+1/0) at 1.13 eV.", "At a charge of +2, one As atom nearby moves 1.0 Å away from the site, and then has 3 Se at 2.39 to 2.48 Å. At a charge of +1, with one unpaired electron and 70% of the atoms' spin on one As, its nearest As (at first 2.33 Å away) moves about 0.15 Å inwards, and its 3 nearest Li (at first 2.79 to 2.83 Å away) move about 0.3 Å outwards. At a charge of 0, its nearest As (at first 2.33 Å away) moves about 0.4 Å inwards, and its 3 nearest Li (at first 2.79 to 2.83 Å away) move about 0.3 Å outwards.", "No run was made at a negative charge, since the search stops where PBEsol shows no level of the defect's own for more electrons, so such a state isn't ruled out.", "The study in r²SCAN has these doubts, which the hybrid hasn't tested. With the Fermi level at the conduction-band bottom, As on Se's site and a distant vacancy of As together cost 0.7 eV less, so there this vacancy may turn into such a pair.", "The remaining notes are on the crystal's structure and ground state.", "Learned potentials relaxed some other structures of this formula and put them higher, and DFT didn't calculate them, so one may still be lower.", "At its size, the gap in r²SCAN is typically 20 to 40% too narrow, by our tests, and can be under half the real one."]}, "run_times": {"this_property": ["Our DFT code, r²SCAN single point (8 atoms, 48 k-points): 11 s on 4 vCPUs (AMD EPYC).", "Our DFT code, HSE06 single point with band energies (8 atoms, 100 k-points, bands at 3 k-points): 2.2 min on 16 vCPUs (AMD EPYC).", "Our DFT code, r²SCAN single point with band energies (8 atoms, 5×5×5 k-mesh, bands at 4 k-points): 14 s on 4 vCPUs (AMD EPYC).", "Our DFT code, r²SCAN DFPT Γ-point phonons, permittivity and Born charges with their ground state (8 atoms, 128 k-points, 432-point k-mesh for the density and further k-points of its own for the field's response): 2.6 min on 16 vCPUs (AMD EPYC).", "pydefect, finite-size charge corrections, 9 runs: 2 to 4 s each on 4 vCPUs, summing to 23 s.", "Its runs, timed or not, include those on the perfect crystal, and the semilocal search for the defect's structures."]}}